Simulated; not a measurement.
{"formula": "Ca2PtSb", "space_group": "P2_1/m", "property": "electric field gradients and quadrupole couplings", "method": {"name": "r²SCAN+rVV10", "program": "dft", "known_error": "These runs use's own PAW data, which differ from the ground state's."}, "notes": ["The gradients are for atoms at rest. Vzz is the tensor's principal value of largest size. A coupling is the size of eQVzz/h, for the isotope's tabulated quadrupole moment Q (Stone, IAEA, INDC(NDS)-0833, 2021). A site's number counts its element's sites in the structure's order.", "Spin–orbit coupling is left out, which can move the gradients at and beside Pt and Sb. In our tests it moved some heavy elements' by next to nothing, and Bi's in Bi₂Se₃ by over half.", "We haven't compared a gradient at Pt with measurement, so the known error doesn't cover it."], "caution": "Some of these results are doubtful; see the notes after them.", "values": {"sites": {"Ca1": {"Vzz_1e21_V_per_m2": -0.97, "asymmetry": 0.39, "isotope": "43Ca", "quadrupole_coupling_size_MHz": 0.956, "highest_NQR_line_MHz": 0.202}, "Ca2": {"Vzz_1e21_V_per_m2": -0.74, "asymmetry": 0.58, "isotope": "43Ca", "quadrupole_coupling_size_MHz": 0.732, "highest_NQR_line_MHz": 0.151}, "Pt": {"Vzz_1e21_V_per_m2": 32.0, "asymmetry": 0.61, "Vzz_axis": "at 90° to its shortest bond (to Sb)"}, "Sb": {"Vzz_1e21_V_per_m2": -11.8, "asymmetry": 0.23, "isotope": "121Sb", "quadrupole_coupling_size_MHz": 154, "highest_NQR_line_MHz": 45.9}}}, "structure": {"cell": {"a": 5.938, "b": 4.486, "c": 8.219, "beta": 108.75}, "sites": [["Ca", "2e", 0.1788, 0.25, 0.4128], ["Ca", "2e", 0.7377, 0.25, 0.9382], ["Pt", "2e", 0.1661, 0.25, 0.7858], ["Sb", "2e", 0.6282, 0.25, 0.2916]], "relaxed_in": "r²SCAN+rVV10", "starting_structure": "a calculated one from the Alexandria database"}, "ground_state": {"method": "r²SCAN+rVV10", "program": "dft", "energy_above_hull_meV_per_atom": 150, "magnetic_order": "none"}, "notes_on_the_results": {"notes": ["By Löwdin's projections in the DFT code, Pt's d orbitals hold 9.21 electrons, and dxy + dx²−y² − (dxz + dyz)/2 − dz² is −0.11, with z along the axis of Vzz. These counts move charge from anions to cations, so they compare only between sites with like neighbours, and to about 0.03 electron. A positive imbalance makes Vzz more positive, but uneven p orbitals, which aren't counted, often outweigh it.", "The gradient at Pt is what is left of large parts that cancel.", "At Ca1, Ca2 and Sb, a coarser mesh of k-points may change the gradient by up to a quarter, or by 0.04 × 10²¹ V/m² where it is small."]}, "run_times": {"this_property": ["r²SCAN+rVV10 single point with electric field gradients (8 atoms, 1,960 k-points): 27 s on 16 vCPUs (Intel Xeon).", "r²SCAN+rVV10 single point with electric field gradients on a coarser k-mesh as a check (8 atoms, 880 k-points): 85 s on 4 vCPUs (Intel Xeon).", "r²SCAN+rVV10 single point (8 atoms, 420 k-points): 23 s on 16 vCPUs (Intel Xeon).", "Together these used 19 vCPU-minutes."]}}